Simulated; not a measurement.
{"formula": "C5HBrClN3S", "space_group": "P2_1/c", "property": "relaxed structure and formation energy", "method": {"name": "r²SCAN+rVV10", "program": "dft", "known_error": "On molecular and organic crystals with hydrogen in our tests, none with a Hubbard U, it put 14 formation energies 0.1 eV per atom below their measured enthalpies, and made volumes 5% too small, on average. Its competing phases and elements may have used any of our builds. Put on one zero, their energies agreed within 0.13 meV per atom in nine of ten, but about one magnetic run in fifty ended in another state."}, "notes": ["A learned potential took the relaxation's first steps, and DFT finished it. No distortion of lower symmetry was looked for, except any that an order of spins or orbitals brings, so the crystal may be unstable against one.", "The hull is built from a list of measured and predicted phases of these elements, in the same method. Most of those were relaxed by a learned potential and then loosely by DFT, which in a few left the potential's cell as it was.", "The cohesive energy is relative to free atoms, and not to free molecules.", "An organic compound can lie far above the hull and still keep, since its bonds change only over high barriers.", "The groups are judged by their atoms' distances, and leave out bonds to metals.", "A label such as C1 counts that element's sites, in the structure's order.", "The formation energy is relative to graphite, H₂ molecules, N₂ molecules, orthorhombic S₈, solid Br₂ and Cl₂ molecules.", "Our list of phases has no other structure of this formula, so none was compared.", "In a crystal of molecules, the gap in r²SCAN+rVV10 was typically 35 to 45% narrower than by G₀W₀ in our tests."], "values": {"formation_energy_eV_per_atom": 0.142, "energy_above_hull_meV_per_atom": 279, "cohesive_energy_eV_per_atom": 4.95, "band_gap_eV": 2.13, "gap_is_direct": true, "least_direct_gap_eV": 2.13, "density_g_per_cm3": 2.32, "volume_Å3_per_atom": 14.93, "magnetic_order": "none", "covalent_groups_of_non_metals_per_formula_unit": {"C5HBrClN3S": 1}, "dimensions_of_bonding": 0, "is_polar": false, "nearest_neighbours_Å": {"C–H": 1.08, "C–N": 1.3, "C–C": 1.37, "N–S": 1.61, "C–Cl": 1.73, "C–Br": 1.88}, "neighbours": {"C1": "1 H at 1.08 Å, 1 N at 1.36 Å and 1 C at 1.37 Å (N–C–C 124°)", "C2": "2 C at 1.37 and 1.41 Å (118° apart) and 1 Br at 1.88 Å", "C3": "1 N at 1.30 Å, 1 C at 1.42 Å (N–C–C 122°) and 1 Cl at 1.73 Å", "C4 and C5": "1 N at 1.34 Å and 2 C at 1.41 to 1.43 Å", "H": "1 C at 1.08 Å", "N1": "2 C at 1.30 and 1.36 Å (120° apart)", "N2 and N3": "1 C at 1.34 Å and 1 S at 1.61 to 1.62 Å (C–N–S 106 to 107°)", "S": "2 N at 1.61 and 1.62 Å (101° apart)", "Br": "1 C at 1.88 Å", "Cl": "1 C at 1.73 Å"}, "lowest_mixture_of_other_formulas": [{"formula": "C", "share_of_atoms": 0.417}, {"formula": "N2", "space_group": "P4_2/mnm", "share_of_atoms": 0.229, "formation_energy_eV_per_atom": -0.047, "structure_is_from": "the Materials Project"}, {"formula": "S2Cl2", "space_group": "Fdd2", "share_of_atoms": 0.125, "formation_energy_eV_per_atom": -0.269, "structure_is_from": "the Materials Project"}, {"formula": "NH4Cl", "space_group": "P-43m", "share_of_atoms": 0.125, "formation_energy_eV_per_atom": -0.706, "structure_is_from": "the Materials Project"}, {"formula": "SBr4", "space_group": "Ama2", "share_of_atoms": 0.104, "formation_energy_eV_per_atom": -0.045, "structure_is_by_analogy": true}], "energy_above_that_mixture_meV_per_atom": 279}, "measured": ["Measured at 200 K: a = 3.970 Å, b = 17.147 Å, c = 10.871 Å and β = 90.06° (Blouin et al., Journal of the American Chemical Society, 2007; COD 4107287). The relaxed volume is 3.1% smaller. In the measured cell, the relaxed fractional coordinates put every atom but H within 0.11 Å of its measured place, and every H within 0.22 Å. A measured place of H is often rough, above all where it was found with X-rays, which hardly see H and put it too near the atom that it is bonded to.", "Measured: volume 15.42 Å³/atom (200 K, diffraction)."], "structure": {"cell": {"a": 3.902, "b": 17.115, "c": 10.733, "beta": 89.94}, "sites": [["C", "4e", 0.0053, 0.1966, 0.2007], ["C", "4e", 0.0923, 0.1263, 0.2537], ["C", "4e", 0.2764, 0.2296, 0.8502], ["C", "4e", 0.281, 0.1279, 0.3657], ["C", "4e", 0.3793, 0.2023, 0.4154], ["H", "4e", 0.1462, 0.699, 0.3837], ["N", "4e", 0.0946, 0.2328, 0.7493], ["N", "4e", 0.385, 0.0679, 0.436], ["N", "4e", 0.443, 0.6969, 0.9786], ["S", "4e", 0.4144, 0.6053, 0.9463], ["Br", "4e", 0.0398, 0.5307, 0.317], ["Cl", "4e", 0.4002, 0.1398, 0.9085]], "relaxed_in": "r²SCAN+rVV10", "before_relaxation": {"source": "a measured one from the Crystallography Open Database", "space_group": "P2_1/c", "cell": {"a": 3.97, "b": 17.147, "c": 10.871, "beta": 90.06}, "sites": [["C", "4e", 0.027, 0.1956, 0.1991], ["C", "4e", 0.113, 0.127, 0.253], ["C", "4e", 0.296, 0.2294, 0.845], ["C", "4e", 0.302, 0.1293, 0.3611], ["C", "4e", 0.396, 0.2031, 0.4108], ["H", "4e", 0.104, 0.694, 0.3741], ["N", "4e", 0.117, 0.2335, 0.7439], ["N", "4e", 0.399, 0.0698, 0.4324], ["N", "4e", 0.431, 0.6983, 0.9837], ["S", "4e", 0.404, 0.6069, 0.9521], ["Br", "4e", 0.0284, 0.5317, 0.3165], ["Cl", "4e", 0.4152, 0.1399, 0.9007]]}}, "notes_on_the_results": {"notes": ["The strongest bonds, judged by their lengths, form separate C₅HN₃SBrCl groups, and the shortest contact between those is H–N at 2.36 Å. Between atoms other than H it is N–N at 2.85 Å.", "The relaxed crystal is itself among the listed phases, and the Materials Project or the COD lists a sample in its space group.", "No moments survive from a start with parallel spins.", "The band gap is direct, at Γ."]}, "run_times": {"relaxation_and_ground_state": ["The learned potential PET-MAD, first guess at the structure, which DFT may not use (48 atoms): 29 s on 4 vCPUs (AMD EPYC).", "r²SCAN+rVV10 single point (48 atoms, 12 k-points, spin-polarised): 16 s on 16 vCPUs (Intel Xeon).", "r²SCAN+rVV10 relaxation, 3 runs (48 atoms): from 13 s (16 k-points, 2 steps) to 29 s (12 k-points, 13 steps) on 16 vCPUs (AMD EPYC), summing to 64 s.", "r²SCAN+rVV10 single point with band energies, 2 runs (48 atoms, 16 k-points): 9 s (bands at 5 k-points) and 18 s (bands at 39 k-points) on 16 vCPUs (AMD EPYC).", "Together these used 30 vCPU-minutes."]}}